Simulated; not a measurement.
{"formula": "FeGe", "space_group": "P6/mmm", "property": "electric field gradients and quadrupole couplings", "method": {"name": "r²SCAN", "program": "dft", "known_error": "In our tests on 74 crystals, none a known magnet or with a U, 83 quadrupole couplings lay typically 10% from the measured ones, but small ones can be far off, and in four salts with nearly degenerate d orbitals Fe's Mössbauer splittings were mostly 1.6 to 3 times too large."}, "notes": ["The gradients are for atoms at rest. Vzz is the tensor's principal value of largest size. A coupling is the size of eQVzz/h, for the isotope's tabulated quadrupole moment Q (Stone, IAEA, INDC(NDS)-0833, 2021). A site's number counts its element's sites in the structure's order.", "The gradients are those of the magnetic state, whose order, uneven filling of the orbitals or slight distortion can give a site a gradient or an asymmetry that the structure's symmetry forbids. Where it makes a site's atoms differ, the largest is given. An NQR line leaves out the hyperfine field of that order, which would split it.", "The remaining notes are on the crystal's structure and ground state.", "r²SCAN puts the magnetic metals Cr, Fe and Co too low in energy beside many of their compounds, so one that has been made can seem unstable, most of all where that element is among its competing phases.", "r²SCAN can give a metal moments that are too large, or that the real one lacks, and can choose the wrong order."], "caution": "Some of these results are doubtful; see the notes after them.", "values": {"sites": {"Fe": {"Vzz_1e21_V_per_m2": -4.37, "asymmetry": 0.61}, "Ge1": {"Vzz_1e21_V_per_m2": 29.1, "asymmetry": 0.0, "Vzz_axis": "along c", "isotope": "73Ge", "quadrupole_coupling_size_MHz": 138, "highest_NQR_line_MHz": 23.0}, "Ge2": {"Vzz_1e21_V_per_m2": -15.5, "asymmetry": 0.0, "Vzz_axis": "along c", "isotope": "73Ge", "quadrupole_coupling_size_MHz": 73.3, "highest_NQR_line_MHz": 12.2}}}, "structure": {"cell": {"a": 4.986, "c": 4.087}, "sites": [["Fe", "3f", 0.5, 0, 0], ["Ge", "1a", 0, 0, 0], ["Ge", "2d", "1/3", "2/3", 0.5]], "relaxed_in": "r²SCAN", "starting_structure": "a calculated one from the Materials Project"}, "ground_state": {"method": "r²SCAN", "program": "dft", "energy_above_hull_meV_per_atom": 58, "magnetic_order": "antiferromagnetic", "kind_of_order_is_decided_in_this_method": false}, "notes_on_the_results": {"notes": ["By Löwdin's projections, Ge1's p orbital along the axis of Vzz holds 0.62 electrons, and the two across it 1.13 each on average; Ge2's p orbital along the axis of Vzz holds 1.18 electrons, and the two across it 0.89 each on average. These counts move charge from anions to cations, so they compare only between sites with like neighbours, and to about 0.03 electron. They can explain a change of tens of percent in a gradient, but no smaller one.", "At Fe, a coarser mesh of k-points may change the gradient by up to a quarter, or by 0.04 × 10²¹ V/m² where it is small.", "The remaining notes are on the crystal's structure and ground state.", "The magnetic order is undecided, since the lowest states are too close to rank with confidence."]}, "run_times": {"this_property": ["r²SCAN single point with electric field gradients, 2 runs (12 atoms, spin-polarised): 9 s (600 k-points) and 31 s (1,352 k-points) on 16 vCPUs.", "r²SCAN single point (12 atoms, 600 k-points, spin-polarised): 22 s on 16 vCPUs (Intel Xeon).", "Together these used 17 vCPU-minutes."]}}